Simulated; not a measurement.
{"formula": "ScTaCo2Sb2", "space_group": "Pmn2_1", "property": "electric field gradients and quadrupole couplings", "method": {"name": "r²SCAN", "program": "dft", "known_error": "In our tests on 74 crystals, 83 quadrupole couplings of various elements lay typically 10% from the measured ones, and within 25% four times in five, though small ones can be far off."}, "notes": ["The gradients are for atoms at rest. Vzz is the tensor's principal value of largest size. A coupling is the size of eQVzz/h, for the isotope's tabulated quadrupole moment Q (Stone, IAEA, INDC(NDS)-0833, 2021). A site's number counts its element's sites in the structure's order.", "Spin–orbit coupling is left out, which can move the gradients at and beside Ta and Sb. In our tests it moved some heavy elements' by next to nothing, and Bi's in Bi₂Se₃ by over half.", "The remaining notes are on the crystal's structure and ground state.", "r²SCAN puts the magnetic metals Cr, Fe and Co too low in energy beside many of their compounds, so one that has been made can seem unstable, most of all where that element is among its competing phases."], "caution": "The crystal's structure or ground state is in some doubt; see the notes after the results.", "structure": {"cell": {"a": 4.22, "b": 8.455, "c": 5.975}, "sites": [["Sc", "2a", 0, 0.1231, 0], ["Ta", "2a", 0, 0.6246, 0.0157], ["Co", "2a", 0, 0.3862, 0.2725], ["Co", "2a", 0, 0.8601, 0.2434], ["Sb", "2a", 0, 0.1241, 0.4999], ["Sb", "2a", 0, 0.6277, 0.5176]], "relaxed_in": "r²SCAN", "starting_structure": "a calculated one from the Open Quantum Materials Database"}, "values": {"sites": {"Sc": {"Vzz_1e21_V_per_m2": 0.95, "asymmetry": 0.3, "isotope": "45Sc", "quadrupole_coupling_size_MHz": 5.04, "highest_NQR_line_MHz": 1.07}, "Ta": {"Vzz_1e21_V_per_m2": -3.01, "asymmetry": 0.54, "isotope": "181Ta", "quadrupole_coupling_size_MHz": 231, "highest_NQR_line_MHz": 47.9}, "Co1": {"Vzz_1e21_V_per_m2": -2.21, "asymmetry": 0.44, "isotope": "59Co", "quadrupole_coupling_size_MHz": 22.4, "highest_NQR_line_MHz": 4.71}, "Co2": {"Vzz_1e21_V_per_m2": 3.95, "asymmetry": 0.43, "isotope": "59Co", "quadrupole_coupling_size_MHz": 40.2, "highest_NQR_line_MHz": 8.44}, "Sb1": {"Vzz_1e21_V_per_m2": 3.68, "asymmetry": 0.54, "Vzz_axis": "at 87° to its shortest bond (to Co)", "isotope": "121Sb", "quadrupole_coupling_size_MHz": 48.3, "highest_NQR_line_MHz": 13.8}, "Sb2": {"Vzz_1e21_V_per_m2": -3.41, "asymmetry": 0.32, "Vzz_axis": "at 52° to its shortest bond (to Co)", "isotope": "121Sb", "quadrupole_coupling_size_MHz": 44.8, "highest_NQR_line_MHz": 13.2}}}, "ground_state": {"method": "r²SCAN", "program": "dft", "energy_above_hull_meV_per_atom": 10, "magnetic_order": "none"}, "notes_on_the_results": {"notes": ["By Löwdin's projections, Sb1's p orbital along the axis of Vzz holds 1.26 electrons, and the two across it 1.28 each on average; Sb2's p orbital along the axis of Vzz holds 1.26 electrons, and the two across it 1.24 each on average. These counts move charge from anions to cations, so they compare only between sites with like neighbours, and to about 0.03 electron. In our tests an imbalance of under 0.2 electron followed the gradient poorly.", "The remaining notes are on the crystal's structure and ground state.", "The crystal lies 10 meV per atom above another structure of this formula, one from our own calculations in space group I-42d.", "Without spin–orbit coupling, a narrow gap in r²SCAN of a compound of Sb, Te, Hg or Tl can be too wide as well as too narrow."]}, "run_times": {"this_property": ["r²SCAN single point with electric field gradients (12 atoms, 200 k-points): 39 s on 4 vCPUs (AMD EPYC).", "r²SCAN single point (12 atoms, 200 k-points): 54 s on 4 vCPUs (AMD EPYC).", "Together these used 6.2 vCPU-minutes."]}}